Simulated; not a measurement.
{"formula": "Ra3YbNb2O9", "space_group": "P-3m1", "property": "relaxed structure and formation energy", "method": {"name": "r²SCAN", "program": "dft", "known_error": "On oxides and halides in our tests, it missed measured formation enthalpies by 0.07 eV per atom and volumes by 1% on average."}, "notes": ["A learned potential took the relaxation's first steps, and DFT finished it. No distortion of lower symmetry was looked for, except any that an order of spins or orbitals brings, so the crystal may be unstable against one.", "The values with spin–orbit coupling rest on a further run, with no atom moved and the spins started along c. All the others leave it out.", "The hull is built from a list of measured and predicted phases of these elements, in the same method. Most of those were relaxed by a learned potential and then loosely by DFT, which in a few left the potential's cell as it was.", "In our tests the cohesive energies of 22 transition metals missed by 0.4 eV per atom on average, and a compound carries its elements' errors in proportion.", "The states at the Fermi level are averaged over about 0.1 eV.", "A label such as Ra1 counts that element's sites, in the structure's order.", "The formation energy is relative to bcc Ra, fcc Yb, bcc Nb and O₂ molecules.", "Our list of phases has no other structure of this formula, so none was compared.", "Nearly all the compounds of Ra from which the hull is built are copies of like elements' compounds, so a missing competing phase is likelier than usual.", "r²SCAN binds trivalent Yb too weakly, by about 0.6 eV for each Yb atom beyond its usual error, and divalent YbCl₂ by 0.4, in our tests against measurement. It also puts Yb's filled 4f levels too high, which narrows the gap of a compound of divalent Yb or closes it.", "Radium has no stable isotope, so this crystal is radioactive.", "r²SCAN can give a metal moments that are too large, or that the real one lacks, and can choose the wrong order."], "caution": "Some of these results are doubtful; see the notes after them.", "values": {"formation_energy_eV_per_atom": -3.189, "energy_above_hull_meV_per_atom": 0, "cohesive_energy_eV_per_atom": 6.18, "band_gap_eV": 0.0, "states_at_fermi_level_per_eV_per_atom": 0.39, "unenhanced_sommerfeld_coefficient_mJ_per_K2_per_mol_of_atoms": 0.92, "density_g_per_cm3": 8.63, "volume_Å3_per_atom": 15.14, "magnetic_order": "ferrimagnetic", "kind_of_order_is_decided_in_this_method": false, "net_moment_μB_per_formula_unit": 0.02, "formation_energy_with_spin_orbit_eV_per_atom": -3.192, "band_gap_with_spin_orbit_eV": 0.0, "states_at_fermi_level_with_spin_orbit_per_eV_per_atom": 0.45, "dimensions_of_bonding": 3, "is_polar": false, "nearest_neighbours_Å": {"Nb–O": 1.95, "Yb–O": 2.28, "Ra–O": 2.96}, "neighbours": {"Ra1": "12 O (6 at 2.96 and 6 at 2.99 Å) [RaO₁₂ cuboctahedron]", "Ra2": "12 O (3 at 2.97, 6 at 2.99 and 3 at 3.06 Å) [RaO₁₂ cuboctahedron]", "Yb": "6 O at 2.28 Å [YbO₆ octahedron]", "Nb": "6 O (3 at 1.95 and 3 at 2.12 Å) [NbO₆ octahedron]", "O1": "2 Nb at 2.12 Å (180° apart) and 4 Ra (2 at 2.97 and 2 at 2.99 Å)", "O2": "1 Nb at 1.95 Å, 1 Yb at 2.28 Å and 4 Ra (1 at 2.96, 2 at 2.99 and 1 at 3.06 Å)"}, "shortest_distances_of_other_pairs_Å": {"Ra–Nb": 3.65, "Ra–Yb": 3.67}, "lowest_mixture_of_other_formulas": [{"formula": "Ra2YbNbO6", "space_group": "Fm-3m", "share_of_atoms": 0.667, "formation_energy_eV_per_atom": -3.232, "structure_is_by_analogy": true}, {"formula": "RaNbO3", "space_group": "Pm-3m", "share_of_atoms": 0.333, "formation_energy_eV_per_atom": -3.014, "structure_is_by_analogy": true}], "energy_above_that_mixture_meV_per_atom": -30}, "structure": {"cell": {"a": 5.977, "c": 7.341}, "sites": [["Ra", "1a", 0, 0, 0], ["Ra", "2d", "1/3", "2/3", 0.3299], ["Yb", "1b", 0, 0, 0.5], ["Nb", "2d", "1/3", "2/3", 0.832], ["O", "3e", 0.5, 0, 0], ["O", "6i", 0.1772, 0.8228, 0.6838]], "relaxed_in": "r²SCAN", "before_relaxation": {"source": "a guess, made by putting other elements into another crystal's structure, with its cell estimated from like compounds, by learned potentials and a fit to DFT's volumes", "space_group": "P-3m1", "cell": {"a": 5.99, "c": 7.386}, "sites": [["Ra", "1a", 0, 0, 0], ["Ra", "2d", "1/3", "2/3", 0.3294], ["Yb", "1b", 0, 0, 0.5], ["Nb", "2d", "1/3", "2/3", 0.8321], ["O", "3e", 0.5, 0, 0], ["O", "6i", 0.1745, 0.8255, 0.6812]]}}, "notes_on_the_results": {"notes": ["Through its 12 O, Ra1 shares faces with 6 Ra, 2 Yb and 6 Nb, and corners with 12 Ra. Through its 12 O, Ra2 shares faces with 6 Ra, 3 Yb and 5 Nb, and corners with 12 Ra. Through its 6 O, Yb shares faces with 8 Ra, and corners with 6 Nb. Through its 6 O, Nb shares faces with 8 Ra, and corners with 3 Yb and 3 Nb (Nb–O–Nb 180°).", "The relaxed crystal is itself among the listed phases, one built by analogy with a form of Ba₃CaNb₂O₉.", "The magnetic order is undecided, since the lowest states are too close to rank with confidence.", "With an open 4f shell on Yb, the crystal may really have a gap: in our tests r²SCAN left none in NaYbS₂, to which HSE06 gave 2.2 eV.", "Spin–orbit coupling takes its largest spin moment from 0.37 to 0.25 μB."]}, "run_times": {"relaxation_and_ground_state": ["The learned potential PET-MAD, first guess at the structure, which DFT may not use (15 atoms): 12 s on 4 vCPUs (AMD EPYC).", "r²SCAN single point, 14 runs (15 atoms): from 36 s (100 k-points, light settings) to 10 min (72 k-points, spin-polarised, light settings) on 4 vCPUs (Intel Xeon), summing to 76 min.", "r²SCAN single point, 7 runs: from 40 s (15 atoms, 576 k-points) to 6.8 min (30 atoms, 72 k-points, spin-polarised, light settings) on 16 vCPUs, summing to 27 min.", "r²SCAN single point (30 atoms, 288 k-points, spin-polarised): 44 min on 32 vCPUs (Intel Xeon).", "r²SCAN relaxation, 2 runs (15 atoms): 76 s (240 k-points, 7 steps) and 3.6 min (144 k-points, spin-polarised, 9 steps) on 16 vCPUs (Intel Xeon).", "r²SCAN single point, with its SCF unconverged (30 atoms, 288 k-points, spin-polarised): 24 min on 16 vCPUs (Intel Xeon).", "r²SCAN single point with band energies, 3 runs (15 atoms, 576 k-points, spin-polarised): from 3.6 min (bands at 21 k-points) to 7.0 min (bands at 117 k-points) on 16 vCPUs, summing to 17 min.", "r²SCAN single point with density of states (15 atoms, 100 k-points, 800-point k-mesh for the density of states, spin-polarised): 2.4 min on 16 vCPUs (Intel Xeon).", "r²SCAN+SOC single point with density of states (15 atoms, 100 k-points, 800-point k-mesh for the density of states): 20 min on 16 vCPUs (Intel Xeon).", "Together these used 53 vCPU-hours."]}}